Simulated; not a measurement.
{"formula": "MnHCl4", "space_group": "C2/c", "property": "altermagnetism and spin splitting", "method": {"name": "r²SCAN+U+rVV10 (U = 1.7 eV on Mn)", "program": "dft", "known_error": "Its classing of a given order agreed with a second analysis for all 137 antiferromagnets in our tests, so it is as sure as the calculated order and structure."}, "notes": ["The remaining notes are on the crystal's structure and ground state.", "In our tests on five chlorides and bromides, the gap in r²SCAN with a U was up to 1.5 eV too narrow.", "r²SCAN+U+rVV10 can choose the wrong magnetic order, or give one to a crystal that really has none."], "structure": {"cell": {"a": 5.643, "b": 17.145, "c": 5.972, "beta": 95.69}, "sites": [["Mn", "4e", 0, 0.056, 0.25], ["H", "4e", 0, 0.649, 0.25], ["Cl", "8f", 0.2326, 0.0515, 0.5806], ["Cl", "8f", 0.244, 0.347, 0.8954]], "relaxed_in": "r²SCAN+U+rVV10 (U = 1.7 eV on Mn)", "starting_structure": "a calculated one from the Alexandria database"}, "values": {"is_altermagnet": false, "largest_spin_moment_within_a_sphere_μB": 3.74}, "ground_state": {"method": "r²SCAN+U+rVV10", "program": "dft", "energy_above_hull_meV_per_atom": 63, "magnetic_order": "antiferromagnetic"}, "notes_on_the_results": {"notes": ["In the calculated order, spins are opposed in all of the Mn–Mn pairs at 3.55 Å. The real crystal's pattern can be another.", "It isn't an altermagnet, since a translation takes one spin's atoms to the other's, which makes the two spins' bands the same at every k-point. None of the orders that were searched is one."]}}